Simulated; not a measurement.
{"material": "GaN with Y on 8.33% of the cation sites, as a (0001) film at -2% biaxial strain", "series": ["GaN with 4 X on cation sites, in a cell of 48 formula units, as a film at -2% strain: the element X changes", "Wurtzites with 4 Y on cation sites, in a cell of 48 formula units, as a film at -2% strain: the host changes", "GaN with 4 Y on cation sites, in a cell of 48 formula units, as a film: the strain changes", "GaN with n Y on cation sites, in a cell of 48 formula units, as a film at -2% strain: the number n changes"], "method": "Plane-wave PAW DFT in our DFT code, with static nuclei, in a neutral periodic cell of 48 formula units, Ga44Y4N48. Structures were searched with the learned potential PET-MAD, which also proposed the steps, and relaxed on r²SCAN+rVV10's forces at the k-point (¼, ¼, ¼). Values in r²SCAN, PBEsol and LDA are each relaxed again in that functional, on its own lattice, and HSE06's are single points on the r²SCAN+rVV10 structures. Energies, gaps and charges are taken on four k-points that include Γ, after a search for lower electronic states, which also tries spin in the main method, and in the others if the gap is narrow. A gap is between the last filled and the first empty level there, a defect's included. The smooth cutoff is centred at 570 eV, or 510 eV in HSE06. The film is a bulk cell with no surfaces, whose plane is held at this strain from the same composition's stress-free wurtzite phase (positive is tensile). Its height is free. The cations are in one fixed quasi-random arrangement. Coordinations are Hoppe's effective ones, with their weighted bond lengths. The dopants' and vacancies' sites aren't searched again in the reversed state, so it can differ in energy. Uniform reversal is a climbing elastic band on which the columns of atoms along c are held in step. The atoms are otherwise free. A barrier is its top over the starting state. That top wasn't tested for a second unstable direction, so a lower way may lie beside it. The polarisation is half the charge that a reversal moves along c, by Berry phases. Those phases, and the images' and the reversed state's energies, are at (¼, ¼, ¼). The steepest slope is the field along c at which the band's own path would run downhill throughout. Nothing is relaxed in a field, so it only estimates the intrinsic coercive field. Real films switch by nuclei and moving walls, at lower fields. The free path holds no atoms, and its barrier depends on the cell's size. It was searched with PET-MAD, on which its way between the saddles rests. The other methods have only the saddle that is highest in the main one.", "known_errors": ["The checks against measurements give mean differences, for r²SCAN+rVV10 unless another method is named. Our marks were set beforehand. A value's is in brackets, and changes between compositions or stresses have to be within 50% of their size, with 80% going the right way.", "The polarisation, against the remanent one of AlScN, AlBN, AlYN, AlGdN, GaScN and ZnMgO films: 7% off on 15 values (mark 10%); the changes are 37% off; 6 of 6 go the right way. This met our marks.", "The steepest slope of a uniform reversal's energy against its polarisation, in stress-free cells, against alloy films' coercive fields: 4.0 times as large on 9 values (mark 50%). This missed our marks. In clamped AlScN it's 6 times. Films switch by nuclei and moving walls.", "That slope's relative changes, against those of coercive fields: the changes are 39% off; 12 of 14 go the right way. This met our marks.", "Barriers have no measured values. Other dopants weren't checked, nor the effects of vacancies.", "VASP's r²SCAN+rVV10 differs by 1% on 6 barriers (of 228 meV per formula unit on average).", "In undoped crystals, on 24 barriers (of 409 meV per formula unit on average), the differences from the RPA are 3% for r²SCAN+rVV10, 4% for r²SCAN, 8% for PBEsol, 4% for LDA and 2% for HSE06.", "The free path is searched twice, the second time harder, and the lower sound one is kept. ", "Our DFT code warns that the Berry phases' mesh is coarse, but 2×2×4 k-points changed 7 polarisations by 0.2% at most.", "Another quasi-random arrangement of the dopants changed 12 uniform barriers by 4% on average, and 19 meV per formula unit at most."], "starting_state": {"r²SCAN+rVV10": {"a_A": 3.167, "c_A": 5.28, "c_over_a": 1.667, "mean_u": 0.3731, "least_and_most_buckling_of_a_column_A": [0.54, 0.73], "volume_per_cation_site_A3": 22.93, "by_element": {"Ga": {"coordination": 4.0, "bond_A": 1.934, "bader_charge_e": 1.66}, "Y": {"coordination": 4.0, "bond_A": 2.179, "bader_charge_e": 1.98}, "N": {"coordination": 3.9, "bond_A": 1.943, "bader_charge_e": -1.69}}, "mean_stress_in_the_plane_GPa": -8.2}, "gap_eV": {"r²SCAN+rVV10": 2.45, "HSE06": 3.33}}, "uniform_reversal": {"by the layered hexagonal structure": {"motion": "Each buckled layer flattens, and buckles the other way.", "barrier_meV_per_formula_unit": {"r²SCAN+rVV10": 594.6, "r²SCAN": 572.6, "PBEsol": 560.9, "LDA": 593.8, "HSE06": 579.3}, "polarisation_uC_per_cm2": {"r²SCAN+rVV10": 136.2, "r²SCAN": 135.4, "PBEsol": 135.9, "LDA": 138.8}, "steepest_slope_as_a_field_there_and_back_MV_per_cm": {"r²SCAN+rVV10": [49.7, 49.4], "r²SCAN": [48.1, 48.9], "PBEsol": [47.3, 47.1], "LDA": [50.7, 50.7]}, "reversed_state's_energy_meV_per_formula_unit": {"r²SCAN+rVV10": 0.4, "r²SCAN": 0.3, "PBEsol": 0.3, "LDA": 0.3}, "r²SCAN+rVV10": {"anions'_mean_travel_against_the_cations_A": 1.34, "effective_charge_of_an_anion_over_that_travel_e": -2.91, "images": {"charge_switched_uC_per_cm2": [0.0, 1.1, 9.3, 28.7, 55.1, 90.6, 134.2, 181.5, 222.5, 247.4, 264.2, 271.5, 272.5], "energy_meV_per_formula_unit": [0.0, 7.5, 57.5, 191.0, 366.8, 532.5, 595.4, 530.4, 334.5, 165.8, 52.3, 7.0, 0.4], "largest_force_left_eV_per_A": 0.04}}, "top": {"r²SCAN+rVV10": {"a_A": 3.167, "c_A": 5.589, "c_over_a": 1.765, "mean_u": 0.4978, "least_and_most_buckling_of_a_column_A": [0.0, 0.02], "volume_per_cation_site_A3": 24.27, "by_element": {"Ga": {"coordination": 3.2, "bond_A": 1.847, "bader_charge_e": 1.65}, "Y": {"coordination": 4.2, "bond_A": 2.201, "bader_charge_e": 2.03}, "N": {"coordination": 3.0, "bond_A": 1.851, "bader_charge_e": -1.68}}, "mean_stress_in_the_plane_GPa": -18.0}, "gap_eV": {"r²SCAN+rVV10": 2.2, "HSE06": 3.04}}}}, "lowest_free_path_found": {"search": "PET-MAD relaxed 10 paths, towards 1 reversed state. The one that was kept, by its r²SCAN+rVV10 top, began as the route by the layered hexagonal structure, taken by single columns. It has 20 high summits in PET-MAD, of which r²SCAN+rVV10 refined 2.", "barrier_meV_per_formula_unit": {"r²SCAN+rVV10": 107.7, "r²SCAN": 100.4, "PBEsol": 101.1, "LDA": 109.1, "HSE06": 97.1}, "r²SCAN+rVV10": {"barrier_eV_per_cell": 5.17, "barrier_over_the_lowest_uniform_one": 0.18, "columns_at_the_top": {"under a fifth of the way": 13, "on their way": 1, "over four fifths of the way": 10}}, "top": {"r²SCAN+rVV10": {"a_A": 3.167, "c_A": 5.423, "c_over_a": 1.712, "mean_u": 0.4806, "least_and_most_buckling_of_a_column_A": [-0.77, 0.78], "volume_per_cation_site_A3": 23.55, "by_element": {"Ga": {"coordination": 3.9, "bond_A": 1.927, "bader_charge_e": 1.66}, "Y": {"coordination": 4.0, "bond_A": 2.187, "bader_charge_e": 2.0}, "N": {"coordination": 3.8, "bond_A": 1.936, "bader_charge_e": -1.69}}, "mean_stress_in_the_plane_GPa": -8.5}, "gap_eV": {"r²SCAN+rVV10": 2.29, "HSE06": 3.15}}}, "changes": {"from": "GaN with Y on 8.33% of the cation sites, as a (0001) film at 0% biaxial strain", "the barrier to uniform reversal by the layered hexagonal structure, in meV per formula unit": {"r²SCAN+rVV10": 86.7, "r²SCAN": 73.4, "PBEsol": 79.9, "LDA": 87.9, "HSE06": 73.7, "methods_agree_on_the_sign": "yes"}, "the barrier on the lowest free path found, in meV per formula unit": {"r²SCAN+rVV10": 5.8, "r²SCAN": 4.8, "PBEsol": 5.3, "LDA": 6.2, "HSE06": 4.0, "methods_agree_on_the_sign": "yes"}, "the polarisation that reverses by the layered hexagonal structure, in μC/cm²": {"r²SCAN+rVV10": 9.0, "r²SCAN": 8.8, "PBEsol": 8.9, "LDA": 9.3, "methods_agree_on_the_sign": "yes"}}, "r²SCAN+rVV10_structure_at_the_top_by_the_layered_hexagonal_structure": {"cell_A": [[9.501, 0.0, 0.0], [0.0, 10.971, 0.0], [0.0, 0.0, 11.178]], "fractional_positions": {"Ga": "0.0031 0.9997 0.9614; 0.1701 0.2542 0.9999; 0.0011 0.1618 0.1863; 0.1633 0.4247 0.2135; 0.9864 0.9950 0.4581; 0.1513 0.2501 0.4166; 0.9992 0.1733 0.7449; 0.1568 0.4147 0.7083; 0.0051 0.5044 0.9846; 0.1752 0.7494 0.9501; 0.0103 0.6752 0.2086; 0.1751 0.9126 0.1770; 0.9878 0.5001 0.4659; 0.1462 0.7516 0.4648; 0.9984 0.6627 0.7501; 0.1592 0.9179 0.7168; 0.3369 0.0015 0.9596; 0.4974 0.2500 0.9838; 0.3355 0.1649 0.2113; 0.5005 0.4094 0.2261; 0.5122 0.2481 0.4618; 0.3244 0.1608 0.7104; 0.3341 0.5010 0.9633; 0.4985 0.7507 0.9753; 0.3309 0.6693 0.2360; 0.5037 0.9231 0.2472; 0.5063 0.7506 0.4714; 0.3227 0.6753 0.6881; 0.4991 0.9174 0.6812; 0.6636 0.9949 0.9477; 0.8334 0.2470 0.9722; 0.6696 0.1595 0.1861; 0.8346 0.4096 0.1859; 0.6790 0.0037 0.4885; 0.8381 0.2468 0.4716; 0.6650 0.1610 0.7452; 0.8371 0.4191 0.7754; 0.6618 0.5046 0.9760; 0.8322 0.7533 0.9649; 0.8456 0.9219 0.2218; 0.6762 0.4981 0.4875; 0.8336 0.7460 0.5126; 0.6648 0.6760 0.7303; 0.8377 0.9182 0.7309", "Y": "0.3145 0.0034 0.4548; 0.5016 0.4144 0.7284; 0.3238 0.4947 0.4669; 0.6799 0.6686 0.2349", "N": "0.0032 0.9980 0.1653; 0.1639 0.2501 0.2078; 0.0021 0.1588 0.4708; 0.1312 0.4139 0.4074; 0.0036 0.0057 0.7520; 0.1644 0.2502 0.7062; 0.0065 0.1723 0.9580; 0.1753 0.4224 0.0133; 0.9920 0.5098 0.1840; 0.1789 0.7413 0.1668; 0.0002 0.6569 0.5112; 0.1298 0.9031 0.4078; 0.0069 0.4950 0.7642; 0.1644 0.7556 0.7459; 0.9978 0.6708 0.9452; 0.1741 0.9166 0.9840; 0.3318 0.9991 0.2357; 0.5017 0.2481 0.1859; 0.3356 0.1980 0.4256; 0.5211 0.4068 0.5069; 0.3231 0.9959 0.6772; 0.4901 0.2226 0.7560; 0.3310 0.1627 0.9936; 0.4969 0.4148 0.9440; 0.3401 0.5008 0.2496; 0.4854 0.7591 0.2622; 0.3231 0.6921 0.4868; 0.5171 0.9191 0.4765; 0.3102 0.5072 0.6815; 0.5015 0.7478 0.6819; 0.3431 0.6633 0.9363; 0.4967 0.9135 0.9495; 0.6725 0.9921 0.2070; 0.8372 0.2442 0.2002; 0.6746 0.1632 0.4469; 0.8338 0.4102 0.4870; 0.6637 0.9960 0.7272; 0.8260 0.2527 0.7415; 0.6668 0.1607 0.9822; 0.8342 0.4161 0.9719; 0.6629 0.4811 0.1846; 0.8704 0.7665 0.2682; 0.6737 0.6608 0.4554; 0.8359 0.9154 0.5168; 0.6835 0.5200 0.7755; 0.8353 0.7497 0.7066; 0.6683 0.6750 0.0073; 0.8337 0.9160 0.9337"}}, "run_times": ["one route's r²SCAN+rVV10 relaxations and elastic bands in our DFT code, with starts and steps from PET-MAD (96 atoms): 1,096 s on 8 vCPUs (AMD EPYC).", "a search for paths with PET-MAD, and its r²SCAN+rVV10 saddles in our DFT code, 2 runs (96 atoms): 2,664 to 4,373 s each on 16 vCPUs (AMD EPYC, Intel Xeon).", "r²SCAN+rVV10 single points in our DFT code, with a search for lower electronic states and Bader charges (96 atoms): 1,517 s on 8 vCPUs (Intel Xeon).", "the phases, bands and saddle relaxed again in r²SCAN, in our DFT code, with steps from PET-MAD (96 atoms): 856 s on 8 vCPUs (Intel Xeon).", "r²SCAN single points in our DFT code, with a search for lower electronic states (96 atoms): 1,344 s on 8 vCPUs (Intel Xeon).", "the phases, bands and saddle relaxed again in PBEsol, in our DFT code, with steps from PET-MAD (96 atoms): 435 s on 8 vCPUs (AMD EPYC).", "PBEsol single points in our DFT code, with a search for lower electronic states (96 atoms): 124 s on 8 vCPUs (Intel Xeon).", "the phases, bands and saddle relaxed again in LDA, in our DFT code, with steps from PET-MAD (96 atoms): 573 s on 8 vCPUs (Intel Xeon).", "LDA single points in our DFT code, with a search for lower electronic states (96 atoms): 78 s on 8 vCPUs (AMD EPYC).", "HSE06 single points in our DFT code, with a search for lower electronic states (96 atoms): 670 s on 16 vCPUs (AMD EPYC).", "r²SCAN+rVV10 single points in our DFT code, with a search for lower electronic states and Berry phases (96 atoms): 834 s on 8 vCPUs (Intel Xeon).", "r²SCAN single points in our DFT code, with a search for lower electronic states and Berry phases (96 atoms): 1,031 s on 8 vCPUs (AMD EPYC).", "PBEsol single points in our DFT code, with a search for lower electronic states and Berry phases (96 atoms): 271 s on 8 vCPUs (Intel Xeon).", "LDA single points in our DFT code, with a search for lower electronic states and Berry phases (96 atoms): 267 s on 8 vCPUs (Intel Xeon)."]}